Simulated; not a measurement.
{"formula": "Rb3SnBiSb2", "space_group": "Cm", "property": "relaxed structure and formation energy", "method": {"name": "r²SCAN+rVV10", "program": "dft"}, "notes": ["A learned potential took the relaxation's first steps, and DFT finished it. No distortion of lower symmetry was looked for, except any that an order of spins or orbitals brings, so the crystal may be unstable against one.", "The values with spin–orbit coupling rest on a further run, with no atom moved. All the others leave it out.", "The hull is built from a list of measured and predicted phases of these elements, in the same method. Most of those were relaxed by a learned potential and then loosely by DFT, which in a few left the potential's cell as it was.", "Without spin–orbit coupling, which lowers free atoms of Tl, Pb, Bi and Po, the cohesive energy is too high.", "A label such as Rb1 counts that element's sites, in the structure's order.", "Our list of phases has no other structure of this formula, so none was compared."], "caution": "Some of these results are doubtful; see the notes after them.", "values": {"formation_energy_eV_per_atom": -0.457, "energy_above_hull_meV_per_atom": 28, "cohesive_energy_eV_per_atom": 2.47, "band_gap_eV": 0.0, "states_at_fermi_level_per_eV_per_atom": 0.03, "unenhanced_sommerfeld_coefficient_mJ_per_K2_per_mol_of_atoms": 0.07, "density_g_per_cm3": 4.76, "volume_Å3_per_atom": 41.22, "magnetic_order": "none", "formation_energy_with_spin_orbit_eV_per_atom": -0.456, "band_gap_with_spin_orbit_eV": 0.0, "states_at_fermi_level_with_spin_orbit_per_eV_per_atom": 0.03, "dimensions_of_bonding": 3, "is_polar": true, "nearest_neighbours_Å": {"Sb–Sb": 2.9, "Sn–Sb": 2.92, "Sn–Bi": 2.95, "Rb–Sn": 3.67, "Rb–Bi": 3.74}, "neighbours": {"Rb1": "2 Sn at 3.69 Å, 3 Sb (2 at 3.74 and 1 at 4.19 Å), 2 Bi at 3.74 and 4.11 Å and 8 Rb at 4.33 to 4.72 Å", "Rb2": "1 Sn at 3.67 Å, 4 Sb (1 at 3.74, 2 at 3.81 and 1 at 3.98 Å), 2 Bi at 3.77 Å and 6 Rb (2 at 4.40, 2 at 4.55 and 2 at 4.56 Å) [1 more Sn at 4.22 Å]", "Rb3": "2 Bi at 3.82 Å, 4 Sb (2 at 3.84, 1 at 3.85 and 1 at 3.94 Å), 1 Sn at 4.03 Å and 8 Rb at 4.33 to 4.72 Å", "Sn": "1 Sb at 2.92 Å, 2 Bi at 2.95 Å and 4 Rb (1 at 3.67, 2 at 3.69 and 1 at 4.03 Å) [1 more Rb at 4.22 Å]", "Bi": "2 Sn at 2.95 Å (96° apart) and 6 Rb at 3.74 to 4.11 Å", "Sb1": "2 Sb at 2.90 Å, 1 Sn at 2.92 Å and 4 Rb (1 at 3.74, 2 at 3.84 and 1 at 3.98 Å) [1 more Rb at 4.19 Å]", "Sb2": "2 Sb at 2.90 Å (99° apart) and 6 Rb at 3.74 to 3.94 Å"}, "lowest_mixture_of_other_formulas": [{"formula": "RbSnSb", "space_group": "P6_3mc", "share_of_atoms": 0.429, "formation_energy_eV_per_atom": -0.429, "structure_is_by_analogy": true}, {"formula": "RbBi", "space_group": "P2_1/c", "share_of_atoms": 0.286, "formation_energy_eV_per_atom": -0.483, "structure_is_from": "the Materials Project"}, {"formula": "RbSb", "space_group": "P2_1/c", "share_of_atoms": 0.286, "formation_energy_eV_per_atom": -0.569, "structure_is_from": "the Materials Project"}], "energy_above_that_mixture_meV_per_atom": 28}, "structure": {"cell": {"a": 18.241, "b": 4.398, "c": 7.243, "beta": 96.77}, "sites": [["Rb", "2a", 0, 0, 0], ["Rb", "2a", 0.2922, 0, 0.7532], ["Rb", "2a", 0.5873, 0, 0.4923], ["Sn", "2a", 0.3784, 0, 0.2373], ["Bi", "2a", 0.9163, 0, 0.5025], ["Sb", "2a", 0.219, 0, 0.2491], ["Sb", "2a", 0.6662, 0, 0.0089]], "relaxed_in": "r²SCAN+rVV10", "before_relaxation": {"source": "a calculated one, made by putting other elements into a structure from the Materials Project or the Crystallography Open Database and relaxing it with the learned potential PET-OMat", "space_group": "Cm", "cell": {"a": 18.513, "b": 4.576, "c": 7.308, "beta": 95.86}, "sites": [["Rb", "2a", 0, 0, 0], ["Rb", "2a", 0.29, 0, 0.7447], ["Rb", "2a", 0.5848, 0, 0.4911], ["Sn", "2a", 0.3728, 0, 0.2312], ["Bi", "2a", 0.9135, 0, 0.4904], ["Sb", "2a", 0.2143, 0, 0.2444], ["Sb", "2a", 0.6682, 0, 0.0132]]}}, "notes_on_the_results": {"notes": ["The states at the Fermi level are averaged over about 0.1 eV. Its bands overlap so little that this average may be what gives it most of them, so they and the Sommerfeld coefficient are only rough.", "The formation energy is relative to bcc Rb, grey Sn, rhombohedral Bi and rhombohedral Sb.", "No moments survive from a start with parallel spins.", "Any gap is under 0.05 eV, as the valence and conduction bands touch or nearly do.", "With spin–orbit coupling it has no gap, as the valence and conduction bands overlap by at least 0.07 eV. Without it there is none, as they touch.", "Its bands, in r²SCAN+rVV10, touch or overlap only slightly, and that functional can close a real gap."], "on_the_method": {"known_error": "On compounds with a large volume per atom in our tests, it missed measured formation enthalpies by 0.06 eV per atom and volumes by 1.7% on average. Its competing phases and elements may have used any of our builds. Put on one zero, their energies agreed within 0.13 meV per atom in nine of ten, but about one magnetic run in fifty ended in another state."}}, "run_times": {"relaxation_and_ground_state": ["The learned potential PET-MAD, first guess at the structure, which DFT may not use (7 atoms): 10 s on 4 vCPUs (AMD EPYC).", "r²SCAN+rVV10 single point, 3 runs (7 atoms): from 13 s (48 k-points, light settings) to 22 s (36 k-points, spin-polarised) on 4 vCPUs (Intel Xeon), summing to 55 s.", "r²SCAN+rVV10 relaxation, 3 runs (7 atoms): from 24 s (80 k-points, 10 steps) to 40 s (360 k-points, 4 steps) on 16 vCPUs (Intel Xeon), summing to 89 s.", "r²SCAN+rVV10 single point with band energies (7 atoms, 100 k-points, bands at 158 k-points): 33 s on 16 vCPUs (Intel Xeon).", "r²SCAN+rVV10 single point with band energies (7 atoms, 100 k-points, bands at 19 k-points): 26 s on 4 vCPUs (Intel Xeon).", "r²SCAN+rVV10 single point with density of states (7 atoms, 80 k-points, 640-point k-mesh for the density of states): 15 s on 16 vCPUs (AMD EPYC).", "r²SCAN+rVV10+SOC single point with density of states (7 atoms, 80 k-points, 640-point k-mesh for the density of states): 2.5 min on 16 vCPUs (Intel Xeon).", "r²SCAN+rVV10+SOC single point with band energies (7 atoms, 80 k-points, bands at 14 k-points): 25 s on 16 vCPUs (Intel Xeon).", "Together these used 89 vCPU-minutes."]}}